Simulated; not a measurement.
{"material": "amorphous Sc₂O₃ on GaP", "family": "amorphous insulators on silicon, germanium and other cubic channels", "design": {"channel": "GaP", "host": "Sc", "guest": null, "share": 0.2, "nitrogen": 0}, "what": "one periodic stack of amorphous Sc₂O₃ and GaP(001), with two interfaces", "formula": "Ga48Sc50O87P40", "method": "A stack is periodic, with two abrupt interfaces on GaP(001), and has no native oxide, interlayer, hydrogen or fixed charge. Both of the channel's faces end in Ga. The insulator has just enough extra anions to take the electrons of the faces' cut bonds. The insulator was melted and quenched between the faces by the learned potential PET-MAD, with every mass set to 25 u, under restraints that keep the channel whole, its back bonds free of anions, the anions apart and the film unpolarised. Then r²SCAN relaxed it for up to about eight steps at one k-point, with the channel's inner planes held, and lined up the two sides by the potentials at their atoms. The insulator's edges are medians over 6 cells of the glass alone, which PET-MAD quenched and r²SCAN relaxed. They are from PBE0 with 1/ε∞ of exact exchange, in one snapshot of PET-MAD's zero-point and 300 K vibrations. The channel's edges are HSE06's at r²SCAN's lattice, with the valence edge raised as spin–orbit coupling raises r²SCAN's. The code is our DFT code, but for the channel's lattice and spin–orbit shift and the glass's ε∞, which are VASP's.", "check_against_measurements": {"summary": "This method failed its check, against internal photoemission from one group on 12 channels and photoemission from seven groups on silicon. Between channels, a change in the insulator's conduction edge over the channel's valence edge was 0.68 eV off (root mean square), where 0.5 was allowed and predicting no change gives 0.70. A change of insulator was 0.69 eV off for electrons, against 0.64, and 0.87 for holes, against 0.92. Without silica, both were about twice as far off as predicting no change. Against internal photoemission, the conduction edges of insulators other than silica lay 0.5 eV too low on silicon, on average, and 0.5 eV too high on germanium. Barriers for holes were 0.7 eV too high on average, and Al₂O₃'s and HfO₂'s on silicon 0.9 to 2.3 eV too high. Nine of the alloy channels weren't compared, SiGe among them. The channel's gap, which the barrier for electrons subtracts, is unchecked, as are the density, the permittivity and the bonds.", "properties": {}}, "caveats": ["The potential feels no long-range field, and it sets where the ions near the interface end up, and so the interface's dipole. Melting eight pairs again in r²SCAN moved their mean barriers by up to 0.7 eV, and the standard errors leave that out.", "A stack has a gap if r²SCAN gives it over 0.3 eV at its one k-point. The others are averaged in, and the mean is unsound if they are the majority.", "By our own rule, a cell is partly crystallised if its cations' strongest Bragg peak is over half a perfect crystal's. Glassy ones have 0.15 to 0.4 of it, and some lie between.", "The hybrid's gaps of these glasses can miss those of real films by about 2 eV either way. Silica's is 9.9 eV against a measured 8.9 (Afanas'ev and Stesmans, 2000)."], "this_stack": {"electron_barrier_ev": 1.073, "hole_barrier_ev": 2.467, "r2scan_gap_at_one_k_point_ev": 2.262}, "mean_of_all_stacks": {"electron_barrier_ev": 1.302, "hole_barrier_ev": 2.238, "percent_with_a_gap": 100.0}, "partly_crystallised": false, "strongest_bragg_peak_of_the_cations": 0.491, "mean_atom_of_the_channel_faces": {"bonds_to_insulator_anions": 2.0, "bonds_to_insulator_cations": 0.062, "bonds_along_the_face": 0.0, "share_with_under_four_bonds": 0.0}, "largest_force_left_ev_angstrom": 0.102, "quench_ps": 14.1, "structure_from_learned_potential": {"lattice_angstrom": [[10.9, 0.0, 0.0], [0.0, 10.9, 0.0], [0.0, 0.0, 30.449]], "sites_fractional": [["Ga", 0.0525, 0.0376, 0.4529], ["Ga", 0.2665, 0.2613, 0.4459], ["Ga", 0.9907, 0.4996, 0.4507], ["Ga", 0.2678, 0.7581, 0.4491], ["Ga", 0.5048, 0.9914, 0.4447], ["Ga", 0.7835, 0.265, 0.4483], ["Ga", 0.492, 0.4828, 0.4441], ["Ga", 0.7184, 0.7046, 0.4489], ["P", 0.1276, 0.3814, 0.4052], ["P", 0.3846, 0.128, 0.4027], ["P", 0.1279, 0.8755, 0.4071], ["P", 0.3729, 0.6194, 0.4028], ["P", 0.6317, 0.3648, 0.4039], ["P", 0.8924, 0.1236, 0.4063], ["P", 0.6354, 0.8674, 0.4043], ["P", 0.8706, 0.6195, 0.4032], ["Ga", 0.0051, 0.254, 0.359], ["Ga", 0.2522, 0.9994, 0.3595], ["Ga", 0.9977, 0.7519, 0.3604], ["Ga", 0.2479, 0.5001, 0.3579], ["Ga", 0.5039, 0.25, 0.3573], ["Ga", 0.7576, 1.0, 0.3601], ["Ga", 0.5005, 0.7501, 0.3589], ["Ga", 0.7489, 0.4973, 0.3577], ["P", 0.125, 0.125, 0.3132], ["P", 0.375, 0.375, 0.3132], ["P", 0.125, 0.625, 0.3132], ["P", 0.375, 0.875, 0.3132], ["P", 0.625, 0.125, 0.3132], ["P", 0.875, 0.375, 0.3132], ["P", 0.625, 0.625, 0.3132], ["P", 0.875, 0.875, 0.3132], ["Ga", 0.0, 0.0, 0.2685], ["Ga", 0.25, 0.25, 0.2685], ["Ga", 0.0, 0.5, 0.2685], ["Ga", 0.25, 0.75, 0.2685], ["Ga", 0.5, 0.0, 0.2685], ["Ga", 0.75, 0.25, 0.2685], ["Ga", 0.5, 0.5, 0.2685], ["Ga", 0.75, 0.75, 0.2685], ["P", 0.125, 0.375, 0.2237], ["P", 0.375, 0.125, 0.2237], ["P", 0.125, 0.875, 0.2237], ["P", 0.375, 0.625, 0.2237], ["P", 0.625, 0.375, 0.2237], ["P", 0.875, 0.125, 0.2237], ["P", 0.625, 0.875, 0.2237], ["P", 0.875, 0.625, 0.2237], ["Ga", 0.0, 0.25, 0.179], ["Ga", 0.25, 0.0, 0.179], ["Ga", 0.0, 0.75, 0.179], ["Ga", 0.25, 0.5, 0.179], ["Ga", 0.5, 0.25, 0.179], ["Ga", 0.75, 0.0, 0.179], ["Ga", 0.5, 0.75, 0.179], ["Ga", 0.75, 0.5, 0.179], ["P", 0.125, 0.125, 0.1342], ["P", 0.375, 0.375, 0.1342], ["P", 0.125, 0.625, 0.1342], ["P", 0.375, 0.875, 0.1342], ["P", 0.625, 0.125, 0.1342], ["P", 0.875, 0.375, 0.1342], ["P", 0.625, 0.625, 0.1342], ["P", 0.875, 0.875, 0.1342], ["Ga", 0.9989, 0.0037, 0.0895], ["Ga", 0.2473, 0.2523, 0.0882], ["Ga", 0.0013, 0.5061, 0.086], ["Ga", 0.2523, 0.7396, 0.0872], ["Ga", 0.4969, 0.0018, 0.0909], ["Ga", 0.7535, 0.2503, 0.0888], ["Ga", 0.5014, 0.4995, 0.0874], ["Ga", 0.7502, 0.7486, 0.0885], ["P", 0.1316, 0.3809, 0.0398], ["P", 0.3723, 0.1231, 0.0447], ["P", 0.1136, 0.8649, 0.0471], ["P", 0.3835, 0.6171, 0.0359], ["P", 0.6265, 0.3718, 0.0435], ["P", 0.8854, 0.1358, 0.0423], ["P", 0.6229, 0.8799, 0.0474], ["P", 0.8709, 0.6307, 0.0381], ["Ga", 0.9926, 0.2762, 0.9924], ["Ga", 0.2592, 0.9694, 0.0083], ["Ga", 0.9597, 0.797, 0.9957], ["Ga", 0.2848, 0.4616, 0.9897], ["Ga", 0.5103, 0.2352, 0.0], ["Ga", 0.7356, 0.0217, 0.006], ["Ga", 0.4999, 0.772, 0.9975], ["Ga", 0.7599, 0.4823, 0.9965], ["O", 0.7647, 0.5235, 0.7419], ["O", 0.8154, 0.9122, 0.5771], ["O", 0.8638, 0.3663, 0.9698], ["O", 0.6877, 0.5172, 0.9433], ["Sc", 0.8876, 0.5839, 0.8482], ["Sc", 0.253, 0.1563, 0.9278], ["Sc", 0.0149, 0.878, 0.8104], ["Sc", 0.6533, 0.6062, 0.5396], ["O", 0.3145, 0.7774, 0.7193], ["O", 0.5243, 0.7518, 0.5593], ["O", 0.7595, 0.4534, 0.5627], ["Sc", 0.8698, 0.0029, 0.7342], ["Sc", 0.4097, 0.8656, 0.5242], ["O", 0.0392, 0.7737, 0.5738], ["O", 0.9627, 0.5324, 0.7878], ["O", 0.0479, 0.5982, 0.4934], ["Sc", 0.502, 0.587, 0.8143], ["Sc", 0.4525, 0.2071, 0.7109], ["O", 0.9789, 0.062, 0.7892], ["O", 0.4253, 0.9223, 0.8435], ["O", 0.2304, 0.5071, 0.9328], ["O", 0.5912, 0.7328, 0.8356], ["O", 0.0196, 0.5173, 0.6005], ["O", 0.2661, 0.6939, 0.6068], ["O", 0.799, 0.9443, 0.6675], ["Sc", 0.7771, 0.3756, 0.9047], ["O", 0.4485, 0.5741, 0.8857], ["O", 0.1726, 0.0176, 0.9594], ["O", 0.0606, 0.7123, 0.8345], ["O", 0.3114, 0.1729, 0.7897], ["Sc", 0.4355, 0.3918, 0.8983], ["O", 0.1701, 0.1497, 0.4786], ["O", 0.1086, 0.6439, 0.7225], ["O", 0.5206, 0.7833, 0.6485], ["O", 0.009, 0.7958, 0.9389], ["O", 0.5658, 0.1322, 0.832], ["Sc", 0.378, 0.0997, 0.846], ["O", 0.0308, 0.2631, 0.5574], ["O", 0.3169, 0.9964, 0.6482], ["Sc", 0.3857, 0.3661, 0.5438], ["O", 0.5099, 0.4906, 0.5707], ["O", 0.0809, 0.2921, 0.7681], ["Sc", 0.4262, 0.8879, 0.9134], ["O", 0.9503, 0.82, 0.7489], ["O", 0.2878, 0.2862, 0.8771], ["O", 0.7352, 0.4312, 0.6534], ["O", 0.5624, 0.3187, 0.7444], ["Sc", 0.1159, 0.3938, 0.8987], ["O", 0.0638, 0.2639, 0.651], ["O", 0.9594, 0.4231, 0.7033], ["O", 0.2414, 0.4681, 0.5559], ["O", 0.5126, 0.242, 0.6477], ["O", 0.2725, 0.2288, 0.5826], ["Sc", 0.6196, 0.3544, 0.6063], ["O", 0.3938, 0.3315, 0.9654], ["O", 0.4984, 0.5816, 0.7492], ["O", 0.9609, 0.9522, 0.8687], ["Sc", 0.9152, 0.8367, 0.5306], ["O", 0.5213, 0.234, 0.5597], ["O", 0.7612, 0.9771, 0.7865], ["O", 0.5582, 0.7716, 0.9392], ["O", 0.0785, 0.0166, 0.6049], ["O", 0.0674, 0.0253, 0.709], ["Sc", 0.1491, 0.6283, 0.5444], ["O", 0.7592, 0.2182, 0.6052], ["Sc", 0.84, 0.8704, 0.9097], ["O", 0.5445, 0.0538, 0.6982], ["Sc", 0.8794, 0.2963, 0.6612], ["Sc", 0.6479, 0.1058, 0.5457], ["Sc", 0.4552, 0.8906, 0.6958], ["O", 0.7563, 0.1994, 0.5046], ["Sc", 0.1405, 0.3701, 0.5998], ["O", 0.629, 0.1273, 0.9734], ["O", 0.0111, 0.9852, 0.5083], ["O", 0.3795, 0.8822, 0.9797], ["Sc", 0.6167, 0.3007, 0.8142], ["Sc", 0.8394, 0.555, 0.6181], ["O", 0.8064, 0.7096, 0.8857], ["Sc", 0.1046, 0.6305, 0.6483], ["Sc", 0.1292, 0.8355, 0.7206], ["O", 0.3873, 0.8768, 0.4591], ["O", 0.7019, 0.9673, 0.8776], ["O", 0.4348, 0.0803, 0.9133], ["O", 0.3851, 0.3686, 0.4761], ["Sc", 0.836, 0.0939, 0.835], ["O", 0.7285, 0.6769, 0.5953], ["O", 0.6006, 0.5892, 0.4737], ["O", 0.0982, 0.2602, 0.9437], ["Sc", 0.6126, 0.4764, 0.7124], ["Sc", 0.9366, 0.8777, 0.629], ["O", 0.5015, 0.8849, 0.7606], ["O", 0.4541, 0.4, 0.8247], ["Sc", 0.3504, 0.8345, 0.7903], ["Sc", 0.1322, 0.109, 0.547], ["Sc", 0.4427, 0.6355, 0.6131], ["O", 0.7952, 0.2598, 0.8015], ["O", 0.5485, 0.0031, 0.5041], ["Sc", 0.4143, 0.117, 0.6046], ["O", 0.2593, 0.2086, 0.7037], ["Sc", 0.902, 0.368, 0.7659], ["Sc", 0.2824, 0.3505, 0.8075], ["O", 0.7764, 0.7335, 0.5044], ["O", 0.581, 0.0175, 0.6017], ["Sc", 0.3468, 0.5838, 0.7124], ["O", 0.3036, 0.9821, 0.5585], ["O", 0.7145, 0.4955, 0.8506], ["O", 0.2693, 0.7343, 0.5098], ["O", 0.2684, 0.7986, 0.9006], ["Sc", 0.1236, 0.913, 0.9078], ["O", 0.2119, 0.4818, 0.6605], ["O", 0.8005, 0.1937, 0.8904], ["O", 0.2114, 0.0538, 0.8753], ["O", 0.8884, 0.3802, 0.4754], ["Sc", 0.6451, 0.8379, 0.6034], ["Sc", 0.1566, 0.1042, 0.6602], ["Sc", 0.6364, 0.6431, 0.8972], ["O", 0.1049, 0.8233, 0.6566], ["Sc", 0.2718, 0.6303, 0.8799], ["Sc", 0.6086, 0.9141, 0.817], ["O", 0.4719, 0.53, 0.6658], ["Sc", 0.9118, 0.6252, 0.7268], ["O", 0.1834, 0.4815, 0.8432], ["O", 0.2592, 0.4623, 0.7532], ["Sc", 0.2131, 0.8758, 0.6052], ["Sc", 0.8652, 0.3174, 0.5389], ["Sc", 0.1433, 0.1164, 0.7648], ["O", 0.9154, 0.6754, 0.6613], ["Sc", 0.6848, 0.0935, 0.6572], ["Sc", 0.6274, 0.1267, 0.9034], ["O", 0.8292, 0.907, 0.9756], ["O", 0.3209, 0.6643, 0.8127], ["O", 0.1834, 0.9171, 0.7809], ["O", 0.5929, 0.3099, 0.8938], ["O", 0.8156, 0.1729, 0.7001], ["Sc", 0.1407, 0.5917, 0.791], ["O", 0.9465, 0.4476, 0.8845], ["Sc", 0.1448, 0.367, 0.7073]]}, "structure_after_r2scan": {"lattice_angstrom": [[10.9, 0.0, 0.0], [0.0, 10.9, 0.0], [0.0, 0.0, 30.449]], "sites_fractional": [["Ga", 0.051, 0.0427, 0.4517], ["Ga", 0.2656, 0.2635, 0.4456], ["Ga", 0.9881, 0.4997, 0.4504], ["Ga", 0.2637, 0.7602, 0.4513], ["Ga", 0.5023, 0.9896, 0.4464], ["Ga", 0.7777, 0.2649, 0.4482], ["Ga", 0.4873, 0.4834, 0.4445], ["Ga", 0.7117, 0.7021, 0.4481], ["P", 0.1258, 0.3823, 0.405], ["P", 0.3841, 0.1275, 0.4035], ["P", 0.1263, 0.8773, 0.4074], ["P", 0.369, 0.6217, 0.4037], ["P", 0.6282, 0.3661, 0.404], ["P", 0.8895, 0.1255, 0.4059], ["P", 0.6327, 0.8678, 0.4043], ["P", 0.8683, 0.6205, 0.403], ["Ga", 0.004, 0.254, 0.3587], ["Ga", 0.2521, 0.9991, 0.3597], ["Ga", 0.9975, 0.7523, 0.3603], ["Ga", 0.2476, 0.5004, 0.3578], ["Ga", 0.5027, 0.2491, 0.3573], ["Ga", 0.7564, 0.9994, 0.36], ["Ga", 0.4988, 0.7496, 0.359], ["Ga", 0.7481, 0.4967, 0.3577], ["P", 0.125, 0.125, 0.3132], ["P", 0.375, 0.375, 0.3132], ["P", 0.125, 0.625, 0.3132], ["P", 0.375, 0.875, 0.3132], ["P", 0.625, 0.125, 0.3132], ["P", 0.875, 0.375, 0.3132], ["P", 0.625, 0.625, 0.3132], ["P", 0.875, 0.875, 0.3132], ["Ga", 0.0, 0.0, 0.2685], ["Ga", 0.25, 0.25, 0.2685], ["Ga", 0.0, 0.5, 0.2685], ["Ga", 0.25, 0.75, 0.2685], ["Ga", 0.5, 0.0, 0.2685], ["Ga", 0.75, 0.25, 0.2685], ["Ga", 0.5, 0.5, 0.2685], ["Ga", 0.75, 0.75, 0.2685], ["P", 0.125, 0.375, 0.2237], ["P", 0.375, 0.125, 0.2237], ["P", 0.125, 0.875, 0.2237], ["P", 0.375, 0.625, 0.2237], ["P", 0.625, 0.375, 0.2237], ["P", 0.875, 0.125, 0.2237], ["P", 0.625, 0.875, 0.2237], ["P", 0.875, 0.625, 0.2237], ["Ga", 0.0, 0.25, 0.179], ["Ga", 0.25, 0.0, 0.179], ["Ga", 0.0, 0.75, 0.179], ["Ga", 0.25, 0.5, 0.179], ["Ga", 0.5, 0.25, 0.179], ["Ga", 0.75, 0.0, 0.179], ["Ga", 0.5, 0.75, 0.179], ["Ga", 0.75, 0.5, 0.179], ["P", 0.125, 0.125, 0.1342], ["P", 0.375, 0.375, 0.1342], ["P", 0.125, 0.625, 0.1342], ["P", 0.375, 0.875, 0.1342], ["P", 0.625, 0.125, 0.1342], ["P", 0.875, 0.375, 0.1342], ["P", 0.625, 0.625, 0.1342], ["P", 0.875, 0.875, 0.1342], ["Ga", 0.9973, 0.0043, 0.0895], ["Ga", 0.245, 0.2543, 0.0886], ["Ga", 0.9994, 0.5078, 0.0861], ["Ga", 0.2507, 0.7406, 0.0869], ["Ga", 0.4944, 0.0032, 0.0911], ["Ga", 0.751, 0.2522, 0.0889], ["Ga", 0.499, 0.501, 0.0876], ["Ga", 0.7486, 0.7502, 0.0888], ["P", 0.1273, 0.3818, 0.0405], ["P", 0.3683, 0.1243, 0.0454], ["P", 0.1093, 0.8642, 0.0471], ["P", 0.3803, 0.6185, 0.0361], ["P", 0.6218, 0.3722, 0.044], ["P", 0.8818, 0.1369, 0.0428], ["P", 0.6193, 0.8803, 0.048], ["P", 0.868, 0.6321, 0.0388], ["Ga", 0.9855, 0.2786, 0.9934], ["Ga", 0.2539, 0.9718, 0.0089], ["Ga", 0.9523, 0.7997, 0.9961], ["Ga", 0.2792, 0.4622, 0.9902], ["Ga", 0.5034, 0.2374, 1.0], ["Ga", 0.7286, 0.0251, 0.0071], ["Ga", 0.4955, 0.7746, 0.9977], ["Ga", 0.7542, 0.4847, 0.9976], ["O", 0.7501, 0.5203, 0.7439], ["O", 0.7967, 0.9393, 0.5678], ["O", 0.8558, 0.3673, 0.9715], ["O", 0.6818, 0.5235, 0.9452], ["Sc", 0.8812, 0.59, 0.8519], ["Sc", 0.2437, 0.1592, 0.9291], ["Sc", 0.0021, 0.8826, 0.8114], ["Sc", 0.6456, 0.6133, 0.5402], ["O", 0.2963, 0.7818, 0.7193], ["O", 0.515, 0.7482, 0.5615], ["O", 0.7495, 0.4561, 0.563], ["Sc", 0.8585, 0.0094, 0.7375], ["Sc", 0.4064, 0.8675, 0.5263], ["O", 0.0172, 0.7883, 0.5718], ["O", 0.9505, 0.5405, 0.7905], ["O", 0.0442, 0.5951, 0.4941], ["Sc", 0.4866, 0.5913, 0.8139], ["Sc", 0.4356, 0.2083, 0.7081], ["O", 0.9641, 0.0676, 0.7899], ["O", 0.4121, 0.9245, 0.8441], ["O", 0.2252, 0.5092, 0.9335], ["O", 0.5816, 0.7336, 0.8352], ["O", 0.0121, 0.5272, 0.5994], ["O", 0.2473, 0.7022, 0.6087], ["O", 0.7646, 0.9318, 0.6555], ["Sc", 0.7669, 0.3799, 0.9059], ["O", 0.4391, 0.5774, 0.8854], ["O", 0.1654, 0.0189, 0.9604], ["O", 0.0545, 0.7202, 0.8359], ["O", 0.299, 0.1743, 0.7905], ["Sc", 0.4239, 0.395, 0.8978], ["O", 0.1666, 0.1556, 0.4784], ["O", 0.0907, 0.6509, 0.7246], ["O", 0.5055, 0.7805, 0.6496], ["O", 0.9988, 0.7981, 0.939], ["O", 0.5511, 0.1374, 0.8333], ["Sc", 0.364, 0.1023, 0.8471], ["O", 0.0215, 0.2719, 0.5572], ["O", 0.2992, 0.0001, 0.6494], ["Sc", 0.3785, 0.3685, 0.5441], ["O", 0.5029, 0.4912, 0.5716], ["O", 0.0748, 0.2983, 0.773], ["Sc", 0.4185, 0.8913, 0.9145], ["O", 0.9325, 0.8274, 0.7498], ["O", 0.2759, 0.2874, 0.8773], ["O", 0.7226, 0.4295, 0.6533], ["O", 0.5472, 0.3183, 0.7419], ["Sc", 0.1086, 0.3966, 0.8997], ["O", 0.05, 0.2705, 0.6508], ["O", 0.9438, 0.4102, 0.7079], ["O", 0.2399, 0.4785, 0.5598], ["O", 0.5015, 0.2408, 0.6468], ["O", 0.2608, 0.2342, 0.5816], ["Sc", 0.6099, 0.3517, 0.6045], ["O", 0.384, 0.3321, 0.9662], ["O", 0.4858, 0.5832, 0.7486], ["O", 0.9482, 0.9574, 0.8694], ["Sc", 0.9006, 0.8478, 0.5258], ["O", 0.5123, 0.2322, 0.5595], ["O", 0.7469, 0.981, 0.7882], ["O", 0.5515, 0.7751, 0.9393], ["O", 0.0652, 0.0269, 0.604], ["O", 0.0518, 0.0327, 0.7095], ["Sc", 0.1371, 0.6338, 0.546], ["O", 0.7463, 0.2153, 0.6055], ["Sc", 0.8271, 0.8773, 0.9109], ["O", 0.5273, 0.0539, 0.6986], ["Sc", 0.8639, 0.294, 0.6626], ["Sc", 0.6541, 0.0949, 0.5473], ["Sc", 0.4393, 0.8905, 0.6959], ["O", 0.7489, 0.2018, 0.5049], ["Sc", 0.1305, 0.3773, 0.6], ["O", 0.6211, 0.1279, 0.9743], ["O", 0.0059, 0.9942, 0.5071], ["O", 0.3763, 0.8867, 0.9811], ["Sc", 0.5984, 0.2968, 0.8086], ["Sc", 0.8293, 0.5558, 0.6171], ["O", 0.7955, 0.7179, 0.8864], ["Sc", 0.086, 0.6358, 0.6505], ["Sc", 0.1107, 0.8418, 0.7198], ["O", 0.3853, 0.8756, 0.461], ["O", 0.6878, 0.9722, 0.8784], ["O", 0.4233, 0.0842, 0.9143], ["O", 0.379, 0.3721, 0.4767], ["Sc", 0.822, 0.0966, 0.8369], ["O", 0.7348, 0.6903, 0.5934], ["O", 0.5946, 0.5893, 0.4744], ["O", 0.0913, 0.2641, 0.9452], ["Sc", 0.6002, 0.4782, 0.7111], ["Sc", 0.9226, 0.9007, 0.6201], ["O", 0.4871, 0.8854, 0.7611], ["O", 0.4436, 0.4026, 0.8248], ["Sc", 0.3342, 0.8405, 0.7904], ["Sc", 0.122, 0.119, 0.5454], ["Sc", 0.4243, 0.6345, 0.6117], ["O", 0.7791, 0.2605, 0.8016], ["O", 0.5457, 1.0, 0.5057], ["Sc", 0.4026, 0.1164, 0.6004], ["O", 0.2418, 0.2125, 0.7052], ["Sc", 0.8911, 0.3745, 0.7701], ["Sc", 0.2668, 0.3527, 0.8075], ["O", 0.7675, 0.7345, 0.5034], ["O", 0.5644, 0.0146, 0.6014], ["Sc", 0.3337, 0.5876, 0.7122], ["O", 0.2971, 0.9853, 0.5602], ["O", 0.7118, 0.502, 0.8544], ["O", 0.2606, 0.7407, 0.5123], ["O", 0.2604, 0.8014, 0.9034], ["Sc", 0.1139, 0.9149, 0.9087], ["O", 0.1941, 0.4879, 0.6629], ["O", 0.7895, 0.1974, 0.8915], ["O", 0.1992, 0.0557, 0.8763], ["O", 0.882, 0.3825, 0.4743], ["Sc", 0.6391, 0.8405, 0.6089], ["Sc", 0.1425, 0.1113, 0.6606], ["Sc", 0.628, 0.6435, 0.8974], ["O", 0.0765, 0.8302, 0.6556], ["Sc", 0.262, 0.6348, 0.8808], ["Sc", 0.5945, 0.9135, 0.8178], ["O", 0.4554, 0.5313, 0.6653], ["Sc", 0.8931, 0.6318, 0.7304], ["O", 0.1743, 0.4868, 0.8442], ["O", 0.2456, 0.468, 0.7539], ["Sc", 0.1991, 0.8831, 0.6063], ["Sc", 0.8565, 0.3242, 0.5371], ["Sc", 0.1314, 0.1209, 0.7654], ["O", 0.9005, 0.655, 0.6658], ["Sc", 0.6633, 0.0939, 0.6559], ["Sc", 0.615, 0.1331, 0.9043], ["O", 0.8228, 0.9103, 0.9772], ["O", 0.3095, 0.6704, 0.8132], ["O", 0.1672, 0.9234, 0.7805], ["O", 0.5817, 0.3155, 0.8987], ["O", 0.801, 0.1595, 0.6979], ["Sc", 0.1295, 0.5968, 0.7919], ["O", 0.94, 0.4521, 0.8873], ["Sc", 0.129, 0.3703, 0.709]]}, "definitions": "The barrier for holes is the channel's valence edge less the insulator's, and that for electrons is the insulator's conduction edge less the channel's. By our own rule, the glass's valence edge passes over one filled level for every 20 anions, which in oxides usually puts it 0.2 to 0.7 eV under the highest, and with nitrogen can put it further. Its conduction edge passes over up to as many empty levels that are spread over fewer than ten atoms.", "run_times": ["r²SCAN and HSE06 on the channel's crystal in our DFT code (8 atoms): 15 s on 16 vCPUs (AMD EPYC).", "melt, quench and vibrations of the glass with PET-MAD, 6 runs (105 atoms): 959 to 2,937 s each on 4 vCPUs (AMD EPYC, Intel Xeon).", "r²SCAN relaxation of the glass in our DFT code, 6 runs (105 atoms): 75 to 466 s each on 16 vCPUs (AMD EPYC, Intel Xeon).", "levels of the glass in our DFT code, once with HSE06 and twice with dielectric-dependent PBE0, 6 runs (105 atoms): 253 to 497 s each on 16 vCPUs (AMD EPYC).", "melt and quench of the insulator on the channel with PET-MAD, 10 runs (225 atoms): 481 to 1,650 s each on 16 vCPUs (AMD EPYC, Intel Xeon).", "r²SCAN relaxation of the stack in our DFT code, 10 runs (225 atoms): 153 to 528 s each on 16 vCPUs (Intel Xeon)."]}